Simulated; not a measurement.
{"material": "amorphous SiO₂/largely crystalline HfO₂ with an oxide layer of 50% B and 50% Pa, at 3.6×10¹⁴ cations/cm²", "family": "thinner and thicker dipole layers between amorphous silica and largely crystalline hafnia", "design": {"dopant": "Pa", "codopant": "B", "share": 50, "cations": 4}, "added_cations_1e14_per_cm2": {"B": 1.81, "Pa": 1.81}, "method": "Learned potentials made this structure. NEP89 quenched the two films, and PET-MAD relaxed them, and then, with every mass set to 25 u, melted the middle of the stack at 5000 K, held it at 3200 K for 4.5 ps, cooled it to 1400 K in 9 ps and then to 100 K, and relaxed it. r²SCAN at 500 eV (PAW, Γ point, dipole correction) then relaxed it for up to 12 steps, towards 0.12 eV/Å. Atoms tagged 0 stayed where the potentials put them, and those tagged 2 moved as one body. The undoped stacks' and crystalline oxides' values were calculated beforehand in the DFT code, with the same PAW files. A threshold shift is the vacuum step of a blank, which is the same stack with a layer of HfO₂, less this stack's. The blank's layer has as many cations as this one. What HSE06 adds to the blank is taken from a blank with eight. No cell was tested for whether bonds still join the silica to the hafnia.", "check_against_measurements": "At this dose the method failed its check. With La, Al and Y, mean shifts from the blank were 0.165 V off, where predicting no shift gives 0.166, though the three came out in the measured order. From the stack with no layer, which wasn't the check's zero, they were 0.05 V off. The measured values were interpolated or scaled from other doses, and the other elements and quantities are unchecked at this one. No measured shift was compared for B. No measured shift was compared for Pa.", "limits": "There is no silicon channel, gate metal or fixed charge, and the layer was put at the interface by hand. The potentials have no explicit long-range electrostatics. PET-MAD's energies favour large dipoles more than r²SCAN's do, so it probably exaggerates differences between layers. The slab's free faces can set its gap. The melt's height is fixed by an assumed volume for each oxide, which the added thickness mostly repeats.", "note": "This is one small glass. Its step scatters from glass to glass by 0.6 to 1.2 V, depending on the layer, so only the mean of many is a prediction. A state's shares are as the DFT code divides it among the atoms, and another division would give other shares.", "zero_of_the_shifts": "The blank only adds HfO₂ to HfO₂, which should shift nothing, yet its vacuum step lies 0.21 ± 0.05 V from that of the stack with no layer, for an unknown cause. So the zero of these shifts is unsure by about that much, and those from the blank were mostly more negative than the measured ones.", "threshold_shift_of_all_cells_V": {"mean": -0.231, "standard_error": 0.065, "cells": 126, "mean_from_the_stack_with_no_layer": -0.014}, "r2SCAN": {"vacuum_step_hafnia_less_silica_eV": -1.363, "slab_gap_eV": 2.938, "highest_filled_state_shares": {"O": 0.95, "Si": 0.01, "Hf": 0.04, "B": 0.0, "Pa": 0.0}, "lowest_empty_state_shares": {"O": 0.09, "Si": 0.0, "Hf": 0.0, "B": 0.0, "Pa": 0.91}, "threshold_shift_V": 0.175, "largest_force_left_eV_per_angstrom": 0.074, "dopants": {"B": {"effective_coordination_number": 2.45, "oxygen_bond_angstrom": 1.312, "share_of_its_oxygens_on_Si": 0.8, "share_of_its_oxygens_on_Hf": 0.0}, "Pa": {"effective_coordination_number": 4.25, "oxygen_bond_angstrom": 2.11, "share_of_its_oxygens_on_Si": 0.9, "share_of_its_oxygens_on_Hf": 0.4}}, "Si_O_Si_bridges": 39, "oxygens_on_one_Si": 18, "O_O_bonds": 0}, "structure_from_the_learned_potentials": {"cell_angstrom": [10.5, 10.5, 28.0], "elements": "O O O O O O Si O O O O O Si Si O O Si O O Si O O Si Si O O O Si O Si Si O O O O O Si O O O Si O O Si Si Si O Si Si Si Si Si O O Si Si O O O O O Si O O Si O O O O O O O Hf O Hf Hf O Hf Hf Hf O Hf O O O O O O O Hf Hf O Hf Hf O O O O Hf O O O Hf O O O O Hf O O O O O Hf O O O Hf Hf Hf O Hf O O O Hf Hf O O O O O O O O O O Hf Hf O O O Hf O O O O B O O O O O Pa Pa B", "tags": "110111010000111101000011111101010110011010100010111110011111100110000001211121212222122121212111212211212112111221112111122221221122122221211122111111111111", "positions_angstrom": [[3.734, 3.413, 11.462], [4.22, 0.77, 13.355], [5.738, 10.232, 6.3], [6.268, 9.798, 12.843], [1.935, 4.389, 12.676], [4.646, 5.883, 11.041], [6.43, 6.566, 7.528], [10.006, 6.348, 11.431], [1.25, 0.537, 7.413], [0.655, 1.933, 5.292], [3.642, 8.702, 6.738], [6.142, 5.999, 9.05], [6.304, 2.235, 10.025], [5.21, 6.98, 10.011], [10.046, 1.367, 9.114], [6.21, 0.721, 10.634], [0.728, 7.141, 7.929], [2.248, 2.013, 9.387], [9.621, 7.134, 5.382], [8.644, 1.46, 8.267], [10.139, 5.967, 7.686], [3.02, 0.403, 5.62], [4.988, 4.173, 14.527], [9.278, 8.402, 14.784], [8.092, 9.579, 10.984], [4.871, 2.394, 9.282], [0.04, 8.944, 11.221], [2.007, 4.326, 14.319], [0.461, 9.756, 5.187], [6.505, 9.728, 11.241], [0.999, 1.764, 8.45], [0.844, 3.258, 14.709], [2.16, 6.698, 7.277], [1.025, 7.279, 9.508], [6.285, 3.518, 11.01], [4.944, 6.432, 6.814], [1.363, 0.512, 5.796], [7.624, 2.402, 9.111], [9.127, 9.931, 15.386], [7.773, 0.113, 8.041], [5.049, 4.411, 11.57], [8.379, 9.39, 5.87], [5.639, 10.478, 15.46], [7.14, 9.61, 6.928], [4.124, 10.233, 6.677], [3.674, 7.267, 7.449], [3.543, 0.416, 10.816], [10.28, 2.947, 6.277], [0.672, 7.475, 11.056], [9.295, 9.549, 12.051], [2.982, 0.625, 12.33], [5.156, 10.091, 13.989], [5.996, 2.926, 14.843], [0.056, 8.493, 7.334], [9.87, 8.713, 5.881], [3.705, 1.29, 9.448], [2.052, 9.936, 12.906], [1.876, 7.269, 12.107], [5.385, 4.692, 13.088], [3.464, 3.627, 14.568], [4.272, 8.683, 14.075], [9.252, 5.818, 6.33], [8.962, 2.128, 6.815], [5.746, 8.427, 10.588], [7.264, 2.818, 15.794], [9.746, 4.379, 5.686], [3.961, 7.389, 9.044], [6.796, 8.162, 7.591], [7.65, 5.815, 6.736], [4.055, 0.388, 8.171], [0.745, 3.134, 7.593], [0.037, 1.779, 17.039], [5.191, 6.676, 21.283], [0.122, 7.041, 17.187], [5.087, 0.368, 17.379], [8.799, 5.914, 17.157], [5.19, 2.792, 22.756], [6.798, 8.143, 18.717], [3.44, 4.088, 22.386], [1.708, 0.413, 17.53], [1.691, 2.793, 22.758], [6.942, 9.339, 22.384], [10.441, 0.309, 20.998], [6.94, 2.838, 20.802], [7.338, 9.754, 17.695], [5.193, 8.044, 22.754], [5.19, 10.485, 22.808], [5.152, 9.424, 18.828], [3.438, 2.838, 20.801], [1.664, 5.619, 17.376], [3.441, 9.339, 22.384], [10.206, 9.91, 17.817], [6.938, 4.088, 22.386], [10.398, 3.158, 18.605], [5.23, 1.683, 19.141], [1.63, 4.201, 18.904], [3.441, 0.31, 20.994], [3.449, 1.658, 17.243], [8.688, 6.675, 21.284], [10.444, 8.089, 20.797], [1.785, 9.454, 19.009], [8.682, 1.694, 19.015], [10.441, 9.336, 22.385], [1.671, 1.709, 19.142], [3.442, 5.561, 20.997], [8.641, 7.148, 15.539], [5.341, 4.206, 18.658], [1.69, 6.674, 21.282], [1.462, 0.236, 15.453], [6.826, 6.647, 17.402], [8.666, 4.354, 18.934], [8.691, 8.044, 22.755], [8.69, 10.485, 22.813], [7.056, 3.146, 18.746], [2.064, 2.013, 12.41], [5.262, 5.422, 15.467], [10.441, 2.836, 20.804], [8.72, 0.539, 17.101], [0.124, 8.232, 18.753], [3.451, 3.058, 18.67], [8.846, 8.514, 13.223], [5.192, 1.425, 21.283], [3.442, 8.088, 20.799], [1.69, 5.234, 22.809], [5.19, 5.234, 22.81], [4.947, 5.74, 17.351], [1.69, 1.425, 21.285], [8.692, 2.794, 22.758], [7.489, 6.229, 11.507], [5.065, 6.944, 19.171], [8.687, 5.234, 22.812], [6.939, 5.561, 20.996], [1.746, 6.884, 19.142], [6.944, 8.089, 20.798], [1.69, 8.043, 22.753], [6.943, 0.313, 20.996], [1.691, 10.484, 22.811], [3.431, 8.329, 18.652], [10.44, 4.088, 22.388], [3.379, 9.69, 17.084], [9.701, 0.489, 12.694], [8.737, 7.247, 19.019], [8.692, 1.426, 21.287], [10.438, 5.561, 20.998], [10.4, 4.564, 17.064], [1.889, 5.759, 15.067], [3.348, 7.012, 17.101], [8.706, 6.311, 11.495], [3.343, 4.441, 17.182], [6.826, 1.833, 17.081], [8.538, 1.988, 15.264], [0.418, 8.203, 14.651], [7.599, 4.158, 16.626], [0.102, 1.309, 14.442], [2.326, 8.043, 14.049], [2.574, 3.299, 12.151]]}, "structure_after_r2SCAN": {"cell_angstrom": [10.5, 10.5, 28.0], "elements": "O O O O O O Si O O O O O Si Si O O Si O O Si O O Si Si O O O Si O Si Si O O O O O Si O O O Si O O Si Si Si O Si Si Si Si Si O O Si Si O O O O O Si O O Si O O O O O O O Hf O Hf Hf O Hf Hf Hf O Hf O O O O O O O Hf Hf O Hf Hf O O O O Hf O O O Hf O O O O Hf O O O O O Hf O O O Hf Hf Hf O Hf O O O Hf Hf O O O O O O O O O O Hf Hf O O O Hf O O O O B O O O O O Pa Pa B", "tags": "110111010000111101000011111101010110011010100010111110011111100110000001211121212222122121212111212211212112111221112111122221221122122221211122111111111111", "positions_angstrom": [[3.8, 3.348, 11.595], [4.322, 0.694, 13.435], [5.738, 10.232, 6.3], [6.3, 9.654, 12.968], [2.068, 4.298, 12.893], [4.685, 5.816, 11.042], [6.43, 6.566, 7.528], [10.047, 6.237, 11.409], [1.25, 0.537, 7.413], [0.655, 1.933, 5.292], [3.642, 8.702, 6.738], [6.142, 5.999, 9.05], [6.346, 2.161, 10.141], [5.208, 6.953, 10.022], [10.049, 1.364, 9.107], [6.297, 0.652, 10.78], [0.728, 7.141, 7.929], [2.253, 1.97, 9.405], [9.621, 7.134, 5.382], [8.644, 1.46, 8.267], [10.139, 5.967, 7.686], [3.02, 0.403, 5.62], [5.185, 4.172, 14.646], [9.45, 8.377, 14.973], [8.162, 9.49, 11.178], [4.91, 2.313, 9.401], [0.09, 8.844, 11.383], [2.207, 4.241, 14.53], [0.461, 9.756, 5.187], [6.565, 9.643, 11.365], [0.999, 1.764, 8.45], [1.069, 3.17, 14.962], [2.16, 6.698, 7.277], [1.013, 7.291, 9.513], [6.328, 3.446, 11.137], [4.944, 6.432, 6.814], [1.363, 0.512, 5.796], [7.631, 2.357, 9.177], [9.365, 9.911, 15.58], [7.773, 0.113, 8.041], [5.099, 4.376, 11.663], [8.379, 9.39, 5.87], [5.752, 10.455, 15.583], [7.14, 9.61, 6.928], [4.124, 10.233, 6.677], [3.674, 7.267, 7.449], [3.567, 0.374, 10.866], [10.28, 2.947, 6.277], [0.697, 7.392, 11.079], [9.372, 9.473, 12.24], [3.079, 0.54, 12.412], [5.233, 10.028, 14.135], [6.27, 2.972, 14.89], [0.056, 8.493, 7.334], [9.87, 8.713, 5.881], [3.71, 1.243, 9.486], [2.21, 9.79, 12.964], [1.912, 7.132, 12.114], [5.4, 4.75, 13.18], [3.679, 3.568, 14.756], [4.312, 8.647, 14.289], [9.252, 5.818, 6.33], [8.962, 2.128, 6.815], [5.784, 8.372, 10.652], [7.455, 2.812, 15.947], [9.746, 4.379, 5.686], [3.961, 7.389, 9.044], [6.796, 8.162, 7.591], [7.65, 5.815, 6.736], [4.055, 0.388, 8.171], [0.745, 3.134, 7.593], [0.205, 1.736, 17.21], [5.368, 6.659, 21.479], [0.316, 7.023, 17.38], [5.255, 0.328, 17.552], [8.981, 5.898, 17.366], [5.367, 2.775, 22.952], [6.971, 8.116, 18.91], [3.617, 4.071, 22.582], [1.876, 0.381, 17.713], [1.868, 2.776, 22.955], [7.119, 9.322, 22.58], [10.618, 0.292, 21.194], [7.117, 2.822, 20.998], [7.478, 9.729, 17.844], [5.37, 8.027, 22.95], [5.367, 10.468, 23.004], [5.334, 9.396, 19.015], [3.616, 2.82, 20.998], [1.852, 5.596, 17.591], [3.618, 9.322, 22.58], [10.332, 9.889, 18.063], [7.115, 4.071, 22.582], [10.582, 3.128, 18.792], [5.41, 1.655, 19.319], [1.81, 4.177, 19.103], [3.618, 0.294, 21.191], [3.618, 1.635, 17.429], [8.866, 6.658, 21.48], [10.621, 8.072, 20.994], [1.952, 9.427, 19.182], [8.839, 1.665, 19.186], [10.618, 9.319, 22.581], [1.839, 1.685, 19.325], [3.619, 5.544, 21.193], [8.816, 7.147, 15.762], [5.525, 4.18, 18.841], [1.867, 6.658, 21.478], [1.61, 0.187, 15.622], [7.007, 6.621, 17.596], [8.838, 4.325, 19.131], [8.868, 8.026, 22.951], [8.867, 10.468, 23.009], [7.23, 3.123, 18.933], [2.162, 1.922, 12.58], [5.458, 5.382, 15.634], [10.618, 2.819, 21.0], [8.874, 0.513, 17.316], [0.298, 8.205, 18.954], [3.636, 3.025, 18.858], [8.936, 8.452, 13.433], [5.369, 1.408, 21.48], [3.619, 8.071, 20.996], [1.867, 5.217, 23.006], [5.367, 5.218, 23.007], [5.133, 5.711, 17.527], [1.868, 1.408, 21.482], [8.869, 2.777, 22.955], [7.536, 6.133, 11.597], [5.249, 6.915, 19.362], [8.864, 5.217, 23.008], [7.116, 5.544, 21.193], [1.924, 6.86, 19.346], [7.121, 8.072, 20.995], [1.867, 8.026, 22.949], [7.12, 0.296, 21.192], [1.868, 10.467, 23.008], [3.609, 8.302, 18.85], [10.617, 4.072, 22.584], [3.559, 9.675, 17.296], [9.842, 0.385, 12.901], [8.913, 7.218, 19.213], [8.87, 1.409, 21.483], [10.615, 5.544, 21.194], [10.585, 4.541, 17.275], [2.085, 5.711, 15.205], [3.536, 6.971, 17.311], [8.75, 6.196, 11.509], [3.524, 4.407, 17.374], [6.967, 1.836, 17.219], [8.733, 1.957, 15.444], [0.581, 8.145, 14.768], [7.805, 4.138, 16.796], [0.253, 1.258, 14.645], [2.43, 7.902, 14.034], [2.673, 3.211, 12.326]]}, "run_times": ["melt and quench of 2 cells with the learned potential PET-MAD, 64 runs (156 atoms): 2,902 to 4,770 s each on 4 vCPUs (AMD EPYC).", "r²SCAN relaxation, 127 runs (156 atoms): 248 to 3,036 s each on 16 vCPUs (AMD EPYC, Intel Xeon).", "HSE06 single point, 4 runs (156 atoms): 382 to 562 s each on 16 vCPUs (AMD EPYC)."]}